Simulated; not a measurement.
{"formula": "Bi3SbSe3", "space_group": "P2_1/m", "property": "relaxed structure and formation energy", "method": {"name": "r²SCAN+rVV10", "program": "dft", "known_error": "On compounds with a large volume per atom in our tests, it missed measured formation enthalpies by 0.06 eV per atom and volumes by 1.7% on average. Its competing phases and elements may have used one too. Put on one zero, their energies agreed within 0.13 meV per atom in nine of ten, but about one magnetic run in fifty ended in another state."}, "notes": ["A learned potential took the relaxation's first steps, and DFT finished it. No distortion of lower symmetry was looked for, except any that an order of spins or orbitals brings, so the crystal may be unstable against one.", "The hull is built from a list of measured and predicted phases of these elements, in the same method. Most of those were relaxed by a learned potential and then loosely by DFT, which in a few left the potential's cell as it was.", "Without spin–orbit coupling, which lowers free atoms of Tl, Pb, Bi and Po, the cohesive energy is too high.", "A label such as Bi1 counts that element's sites, in the structure's order.", "The formation energy is relative to rhombohedral Bi, rhombohedral Sb and trigonal Se.", "Our list of phases has no other structure of this formula, so none was compared.", "Without spin–orbit coupling, the gap in r²SCAN+rVV10 of a compound of Pb, Bi or Po can be far wider than the real one, as it is in PbTe and Bi₂Te₃.", "With spin–orbit coupling a gap in r²SCAN+rVV10 is usually too narrow, so it needn't be nearer the real one than the gap without."], "caution": "Some of these results are doubtful; see the notes after them.", "values": {"formation_energy_eV_per_atom": -0.237, "energy_above_hull_meV_per_atom": null, "cohesive_energy_eV_per_atom": 2.89, "band_gap_eV": 0.55, "gap_is_direct": false, "least_direct_gap_eV": 0.62, "density_g_per_cm3": 7.31, "volume_Å3_per_atom": 31.99, "magnetic_order": "none", "formation_energy_with_spin_orbit_eV_per_atom": -0.153, "band_gap_with_spin_orbit_eV": 0.0, "states_at_fermi_level_with_spin_orbit_per_eV_per_atom": null, "dimensions_of_bonding": 3, "is_polar": false, "nearest_neighbours_Å": {"Bi–Se": 2.73, "Bi–Sb": 3.0}, "neighbours": {"Bi1": "4 Se (1 at 2.73, 2 at 2.85 and 1 at 3.29 Å) and 2 Sb at 3.24 Å", "Bi2": "3 Se (1 at 2.82 and 2 at 3.15 Å) and 3 Sb (2 at 3.00 and 1 at 3.23 Å)", "Bi3": "5 Se (2 at 2.93, 1 at 2.95 and 2 at 3.00 Å) and 1 Sb at 3.14 Å", "Sb": "6 Bi at 3.00 to 3.24 Å [octahedron, angles 81 to 98°]", "Se1": "5 Bi (2 at 2.85, 2 at 3.15 and 1 at 3.29 Å)", "Se2": "3 Bi (1 at 2.73 and 2 at 2.93 Å)", "Se3": "4 Bi (1 at 2.82, 1 at 2.95 and 2 at 3.00 Å)"}, "lowest_mixture_of_other_formulas": null, "energy_above_that_mixture_meV_per_atom": null}, "structure": {"cell": {"a": 8.706, "b": 4.248, "c": 12.115, "beta": 91.63}, "sites": [["Bi", "2e", 0.0985, 0.25, 0.1468], ["Bi", "2e", 0.617, 0.25, 0.1476], ["Bi", "2e", 0.641, 0.25, 0.6222], ["Sb", "2e", 0.6247, 0.25, 0.881], ["Se", "2e", 0.1191, 0.25, 0.876], ["Se", "2e", 0.1266, 0.25, 0.3716], ["Se", "2e", 0.6016, 0.25, 0.3794]], "relaxed_in": "r²SCAN+rVV10", "before_relaxation": {"source": "a calculated one from the Alexandria database", "space_group": "P2_1/m", "cell": {"a": 8.937, "b": 4.287, "c": 12.345, "beta": 92.43}, "sites": [["Bi", "2e", 0.0988, 0.25, 0.143], ["Bi", "2e", 0.6171, 0.25, 0.1527], ["Bi", "2e", 0.638, 0.25, 0.6271], ["Sb", "2e", 0.6207, 0.25, 0.8829], ["Se", "2e", 0.1161, 0.25, 0.8781], ["Se", "2e", 0.1352, 0.25, 0.3654], ["Se", "2e", 0.5978, 0.25, 0.3804]]}}, "notes_on_the_results": {"notes": ["The values with spin–orbit coupling rest on a further run, with no atom moved. All the others leave it out. In our tests on four compounds of Pb, formation energies lay 0.12 eV per atom below measured enthalpies on average without the coupling, and 0.03 below with it. Its states at the Fermi level have no value with spin–orbit coupling, since the mesh of k-points doesn't resolve so few.", "With a gap as narrow as this crystal's, r²SCAN+rVV10 can put the wrong valley lowest, as it does in Ge.", "Through its 4 Se, Bi1 shares edges with 3 Bi, and corners with 8 Bi (Bi–Se–Bi 94 to 168°). Through its 3 Se, Bi2 shares an edge with 1 Bi, and corners with 9 Bi (Bi–Se–Bi 85 to 171°). Through its 5 Se, Bi3 shares edges with 4 Bi, and corners with 5 Bi (Bi–Se–Bi 93 to 171°). That count leaves out Sb.", "No moments survive from a start with parallel spins.", "The band gap is indirect, from a point near k = (0.07, 0, 0.17) to a point near k = (0.01, 0.47, 0.03). The least direct gap lies at a point near k = (0.08, 0, 0.2). Here k is in the reciprocal axes of the conventional cell.", "With spin–orbit coupling it has no gap, as the valence and conduction bands touch."]}, "run_times": {"relaxation_and_ground_state": ["The learned potential PET-MAD, first guess at the structure, which DFT may not use (14 atoms): 13 s on 4 vCPUs (Intel Xeon).", "r²SCAN+rVV10 single point, 2 runs (14 atoms): 12 s (30 k-points) and 17 s (24 k-points, spin-polarised) on 4 vCPUs (AMD EPYC).", "r²SCAN+rVV10 relaxation, 2 runs (14 atoms): 16 s (84 k-points, 7 steps) and 19 s (48 k-points, 8 steps) on 16 vCPUs (AMD EPYC).", "r²SCAN+rVV10 single point with band energies, 6 runs (14 atoms, 48 k-points): from 6 s (bands at 8 k-points) to 23 s (bands at 109 k-points) on 16 vCPUs (AMD EPYC), summing to 83 s.", "r²SCAN+rVV10+SOC single point with band energies (14 atoms, 30 k-points, bands at 16 k-points): 28 s on 16 vCPUs (AMD EPYC).", "r²SCAN+rVV10+SOC single point with density of states (14 atoms, 48 k-points, 384-point k-mesh for the density of states): 9.3 min on 16 vCPUs (AMD EPYC).", "Together these used 3.2 vCPU-hours."]}}